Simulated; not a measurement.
{"formula": "Ag3MgF7", "space_group": "C2/m", "property": "altermagnetism and spin splitting", "method": {"name": "r²SCAN", "program": "dft", "known_error": "Its classing of a given order agreed with a second analysis for all 137 antiferromagnets in our tests, so it is as sure as the calculated order and structure."}, "notes": ["These values belong to the calculated collinear order, which may well not be the real one, and another order would have others.", "The remaining notes are on the crystal's structure and ground state.", "r²SCAN can choose the wrong magnetic order, or give one to a crystal that really has none."], "caution": "The crystal's structure or ground state is in some doubt; see the notes after the results.", "structure": {"cell": {"a": 7.498, "b": 7.769, "c": 5.498, "beta": 113.63}, "sites": [["Ag", "2a", 0, 0, 0], ["Ag", "4h", 0, 0.2765, 0.5], ["Mg", "2b", 0, 0.5, 0], ["F", "2c", 0, 0, 0.5], ["F", "4i", 0.3342, 0, 0.2029], ["F", "8j", 0.1381, 0.3042, 0.2402]], "relaxed_in": "r²SCAN", "starting_structure": "a calculated one from the Alexandria database"}, "values": {"is_altermagnet": false, "largest_spin_moment_within_a_sphere_μB": 0.48}, "ground_state": {"method": "r²SCAN", "program": "dft", "energy_above_hull_meV_per_atom": 74, "magnetic_order": "antiferromagnetic"}, "notes_on_the_results": {"notes": ["In the calculated order, spins are opposed in all of the Ag2–Ag2 pairs at 3.47 Å and in all at 3.77 Å. An element's sites are numbered as they come in the structure. The real crystal's pattern can be another.", "It isn't an altermagnet, since an inversion takes one spin's atoms to the other's, which makes the two spins' bands the same at every k-point. None of the orders that were searched is one.", "The remaining notes are on the crystal's structure and ground state.", "The crystal's relaxation began in space group Cm with 11 atoms in the primitive cell, and ended within 0.03 Å of the higher symmetry of space group C2/m.", "Started from a learned potential's guess instead, DFT relaxes the crystal into another form, with space group P-1 and 13.52 Å³ per atom, which is 5 meV per atom lower, and which the energy above the hull doesn't count.", "Without a U, the gap in r²SCAN of a compound with moments on an open d shell can be several times too narrow."]}}